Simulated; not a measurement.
{"formula": "Zr2TiCo3", "space_group": "Imma", "property": "relaxed structure and formation energy", "method": {"name": "r²SCAN", "program": "dft", "known_error": "On magnetic metals in our tests, it missed measured formation enthalpies by 0.08 eV per atom and volumes by 2% on average. Its competing phases and elements may have used any of our builds. Put on one zero, their energies agreed within 0.13 meV per atom in nine of ten, but about one magnetic run in fifty ended in another state."}, "notes": ["A learned potential took the relaxation's first steps, and DFT finished it. No distortion of lower symmetry was looked for, except any that an order of spins or orbitals brings, so the crystal may be unstable against one.", "The hull is built from a list of measured and predicted phases of these elements, in the same method. Most of those were relaxed by a learned potential and then loosely by DFT, which in a few left the potential's cell as it was.", "In our tests the cohesive energies of 22 transition metals missed by 0.4 eV per atom on average, and a compound carries its elements' errors in proportion.", "The states at the Fermi level are averaged over about 0.1 eV.", "A label such as Zr1 counts that element's sites, in the structure's order.", "The formation energy is relative to ω-Zr (lower in r²SCAN than its usual form), ω-Ti (lower in r²SCAN than its usual form) and ferromagnetic fcc Co (lower in r²SCAN than its usual form).", "Our list of phases has no other structure of this formula, so none was compared.", "r²SCAN puts the magnetic metals Cr, Fe and Co too low in energy beside many of their compounds, so one that has been made can seem unstable, most of all where that element is among its competing phases. In our tests, the formation energies of CoSb, Co₂P, Zr₂Co, HfCo₂, FeGe, FeSi and Cr₃Si lay about 0.1 to 0.2 eV per atom above measured ones, but those of Pt's alloys with Cr or Fe (CrPt₃, FePt, FePt₃ and Fe₃Pt) lay about as far below.", "r²SCAN can give a metal moments that are too large, or that the real one lacks, and can choose the wrong order."], "structure": {"cell": {"a": 4.421, "b": 6.302, "c": 13.342}, "sites": [["Zr", "4e", 0, 0.25, 0.1661], ["Zr", "4e", 0, 0.25, 0.5038], ["Ti", "4e", 0, 0.25, 0.8299], ["Co", "4a", 0, 0, 0], ["Co", "8h", 0, 0.016, 0.6716]], "relaxed_in": "r²SCAN", "before_relaxation": {"source": "a calculated one from the Alexandria database", "space_group": "Imma", "cell": {"a": 4.354, "b": 6.34, "c": 13.204}, "sites": [["Zr", "4e", 0, 0.25, 0.1671], ["Zr", "4e", 0, 0.25, 0.5029], ["Ti", "4e", 0, 0.25, 0.8303], ["Co", "4a", 0, 0, 0], ["Co", "8h", 0, 0.0252, 0.6743]]}}, "values": {"formation_energy_eV_per_atom": -0.316, "energy_above_hull_meV_per_atom": 32, "cohesive_energy_eV_per_atom": 5.36, "band_gap_eV": 0.0, "states_at_fermi_level_per_eV_per_atom": 0.55, "unenhanced_sommerfeld_coefficient_mJ_per_K2_per_mol_of_atoms": 1.29, "density_g_per_cm3": 7.27, "volume_Å3_per_atom": 15.49, "magnetic_order": "ferromagnetic", "kind_of_order_is_decided_in_this_method": true, "net_moment_μB_per_formula_unit": 2.9, "dimensions_of_bonding": 3, "is_polar": false, "nearest_neighbours_Å": {"Ti–Co": 2.58, "Zr–Co": 2.68}, "neighbours": {"Zr1": "8 Co (2 at 2.72, 2 at 2.74 and 4 at 2.78 Å), 4 Zr (2 at 3.15 and 2 at 3.17 Å) and 2 Ti at 3.15 Å", "Zr2": "8 Co (2 at 2.68, 4 at 2.71 and 2 at 2.88 Å), 2 Ti at 3.13 Å and 4 Zr (2 at 3.15 and 2 at 3.17 Å)", "Ti": "8 Co (2 at 2.58, 4 at 2.66 and 2 at 2.76 Å), 2 Ti at 3.07 Å and 4 Zr (2 at 3.13 and 2 at 3.15 Å)", "Co1": "6 Zr (4 at 2.71 and 2 at 2.72 Å), 2 Ti at 2.76 Å and 6 Co (2 at 3.15 and 4 at 3.18 Å)", "Co2": "3 Ti (1 at 2.58 and 2 at 2.66 Å), 5 Zr at 2.68 to 2.88 Å and 5 Co (1 at 2.95, 2 at 3.04 and 2 at 3.18 Å)"}, "lowest_mixture_of_other_formulas": [{"formula": "ZrCo", "space_group": "Pm-3m", "share_of_atoms": 0.667, "formation_energy_eV_per_atom": -0.318, "structure_is_from": "the Materials Project"}, {"formula": "TiCo", "space_group": "Pm-3m", "share_of_atoms": 0.333, "formation_energy_eV_per_atom": -0.408, "structure_is_from": "the Materials Project"}], "energy_above_that_mixture_meV_per_atom": 32}, "run_times": {"relaxation_and_ground_state": ["The learned potential PET-OMat, first guess at the structure, which DFT may not use (12 atoms): 11 s on 4 vCPUs (AMD EPYC).", "r²SCAN single point, 2 runs (12 atoms): 12 s (243 k-points, light settings) and 15 s (48 k-points, spin-polarised) on 4 vCPUs (Intel Xeon).", "r²SCAN single point, 24 runs (spin-polarised): from 6 s (12 atoms, 300 k-points, light settings) to 6.0 min (48 atoms, 128 k-points) on 16 vCPUs, summing to 15 min.", "r²SCAN relaxation, 6 runs (spin-polarised): from 14 s (12 atoms, 192 k-points, 6 steps) to 87 s (48 atoms, 48 k-points, 5 steps) on 16 vCPUs, summing to 4.5 min.", "r²SCAN single point (12 atoms, 243 k-points, spin-polarised, light settings): 19 s on 16 vCPUs (AMD EPYC).", "r²SCAN single point with band energies (12 atoms, 512 k-points, bands at 220 k-points, spin-polarised): 25 s on 16 vCPUs (AMD EPYC).", "Together these used 5.5 vCPU-hours."]}}